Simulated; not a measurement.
{"formula": "EuHP4O12", "space_group": "P-1", "property": "magnetic ordering temperature, exchange couplings and magnons", "method": {"name": "r²SCAN+U (U = 5.4 eV on Eu) linear response, with a classical Monte Carlo", "program": "The DFT code and UppASD 6.0.2", "known_error": "Our tests had too few crystals with such spins to give its error."}, "notes": ["These values belong to the calculated collinear order, which may well not be the real one, and another order would have others.", "The spins are turned slightly, with all the electrons free to relax, and the energy is mapped on E = −Σ J e·e over pairs of unit vectors, so a positive J favours parallel spins.", "The response is on a k-mesh of 48 points, with 372 empty bands and a smearing of 0.05 eV.", "The remaining notes are on the crystal's structure and ground state.", "r²SCAN puts Eu's filled 4f levels too high, which narrows the gap of a compound of divalent Eu or closes it, and its volume can be 5% too small. It also binds trivalent Eu too weakly, by about 0.6 eV for each Eu atom beyond its usual error, in our test against measurement.", "Beside the open 4f shell of trivalent Ce, Eu or Yb, the gap in r²SCAN usually opens at the 4f levels, and was 4 to 8 times too narrow in our tests on five oxides.", "r²SCAN can choose the wrong magnetic order, or give one to a crystal that really has none."], "caution": "Some of these results are doubtful; see the notes after them.", "structure": {"cell": {"a": 7.187, "b": 8.881, "c": 8.571, "alpha": 99.23, "beta": 106.48, "gamma": 112.24}, "sites": [["Eu", "2i", 0.095, 0.2599, 0.2652], ["H", "2i", 0.4903, 0.75, 0.86], ["P", "2i", 0.0702, 0.6568, 0.3792], ["P", "2i", 0.2097, 0.8935, 0.187], ["P", "2i", 0.3859, 0.4184, 0.7131], ["P", "2i", 0.424, 0.1511, 0.8703], ["O", "2i", 0.0567, 0.7609, 0.0209], ["O", "2i", 0.096, 0.6965, 0.5617], ["O", "2i", 0.1644, 0.5497, 0.3135], ["O", "2i", 0.1621, 0.8373, 0.3437], ["O", "2i", 0.1817, 0.4288, 0.7436], ["O", "2i", 0.1932, 0.0262, 0.8012], ["O", "2i", 0.2346, 0.0699, 0.2108], ["O", "2i", 0.3194, 0.3033, 0.5403], ["O", "2i", 0.4413, 0.4025, 0.2319], ["O", "2i", 0.4462, 0.8125, 0.9383], ["O", "2i", 0.4495, 0.9056, 0.228], ["O", "2i", 0.4615, 0.3344, 0.8558]], "relaxed_in": "r²SCAN", "starting_structure": "a measured one from the Crystallography Open Database"}, "values": {"curie_temperature_K": null}, "ground_state": {"method": "r²SCAN", "program": "dft", "energy_above_hull_meV_per_atom": 0, "magnetic_order": "ferromagnetic", "kind_of_order_is_decided_in_this_method": false}, "notes_on_the_results": {"notes": ["In this calculation it is an insulator. Its spins are Eu 6.00 μB, with what they induce around them.", "No coupling reaches 0.01 meV, so its spins are as good as free, and there are no values.", "In our tests this response put near neighbours' couplings up to about 4 meV too far in favour of the order that it started from. With couplings as weak as these, that can decide whether the order is stable, and raise its temperature and its magnons' energies and speeds.", "The remaining notes are on the crystal's structure and ground state.", "Its Eu has a moment of about 6 μB, which marks it as trivalent, or nearly so. The real trivalent ion has no moment in its ground state, since its orbital moment, which is left out here, cancels its spin. r²SCAN also puts its one empty majority-spin 4f level at or just above the Fermi level, which closes any real gap or makes it far too narrow.", "The magnetic order is undecided, since the lowest states are too close to rank with confidence."]}, "run_times": {"this_property": ["r²SCAN+U single point (36 atoms, 36 k-points, spin-polarised, light settings): 20 s on 16 vCPUs (AMD EPYC).", "r²SCAN+U single point with exchange couplings (36 atoms, 48 k-points, spin-polarised): 8.0 min on 32 vCPUs (AMD EPYC).", "Together these used 4.4 vCPU-hours."]}}